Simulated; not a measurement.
{"formula": "Zr6NiSe2", "space_group": "P-62m", "property": "orbital make-up of the electronic states", "method": {"name": "r²SCAN, with Löwdin's projections of the states", "program": "our DFT code", "known_error": "In our tests on 61 crystals, our DFT code and VASP agreed within 0.05 eV on a centre and 1 point on a share nine times in ten, but another choice of orbitals often changes a share by 10 to 60% of itself, and typically moves a centre by 0.1 eV, or by 0.3 for an early metal's d and 0.7 for a metal's p."}, "notes": ["Our DFT code projects the states on free atoms' orbitals, made orthogonal by Löwdin's method, and our own script averages over energy, so counts and shares are approximate.", "A shell's centre is the mean energy of the middle 80% of its filled states, over all its element's atoms, and its marks are the means around their 10% and 90% points. Its count includes its share of the bonds, so a formally empty shell has one too.", "Energies are from the Fermi level, and states are counted down to −12 eV, or −17 for Zr 4d and Se 4p. A shell may have gaps between its marks, so its centre is a mean and needn't be a level. Weight in a distant band can pull a mark far out, and the centre too.", "Densities of states are of both spins, and are converged to about 5%, except beside narrow peaks and in dips. Those at the Fermi level are averaged over about 0.1 eV, so beside a steep edge they take in its tail.", "The rest of the states lies in shells that aren't named, such as most elements' outer s, or in no orbital, as between the atoms. Most metals' empty p shells aren't projected on, so their neighbours' counts and shares take in part of that weight.", "These states are calculated without spin–orbit coupling, which would split Se 4p."], "caution": "The crystal's structure or ground state is in some doubt; see the notes after the results.", "values": {"filled_shells": {"Zr 4d": {"electrons_per_atom": 3.2, "centre_eV": -1.9, "lower_mark_eV": -5.4, "upper_mark_eV": -0.4}, "Ni 3d": {"electrons_per_atom": 8.7, "centre_eV": -2.69, "lower_mark_eV": -3.1, "upper_mark_eV": -1.3}, "Se 4p": {"electrons_per_atom": 4.4, "centre_eV": -5.64, "lower_mark_eV": -6.6, "upper_mark_eV": -3.7}}, "states_at_the_fermi_level_per_eV_per_atom": 0.49, "mean_states_per_eV_per_atom_in_ranges_from_the_fermi_level": {"−1.5 to 0 eV": 0.89, "−0.3 to 0 eV": 0.59, "0 to 0.3 eV": 0.57, "0 to 1.5 eV": 0.76}, "shares_at_the_fermi_level_percent": {"Zr 4d": 80, "Ni 3d": 10, "Se 4p": 2, "the rest": 8}, "states_at_the_fermi_level_per_eV_per_atom_of_its_element": {"Zr 4d": 0.6, "Ni 3d": 0.44, "Se 4p": 0.043}}, "structure": {"cell": {"a": 7.458, "c": 3.634}, "sites": [["Zr", "3f", 0.4151, 0, 0], ["Zr", "3g", 0.7541, 0, 0.5], ["Ni", "1a", 0, 0, 0], ["Se", "2d", "1/3", "2/3", 0.5]], "relaxed_in": "r²SCAN", "starting_structure": "a calculated one from the Alexandria database"}, "ground_state": {"method": "r²SCAN", "program": "our DFT code", "energy_above_hull_meV_per_atom": 14, "magnetic_order": "none"}, "notes_on_the_results": {"notes": ["Within 1.5 eV of the Fermi level the density of states, per eV and atom and averaged over about 0.1 eV, is highest (1.23) at −1.25 eV. It stays above half of that from −1.83 to −0.18 eV, which reaches beyond those 1.5 eV. Within 1.5 eV of the Fermi level it is lowest (0.49) at the Fermi level.", "The remaining notes are on the crystal's structure and ground state.", "The crystal lies 14 meV per atom above another structure of this formula, one built by analogy with a form of Zr₆FeSe₂, in space group Pnnm."]}, "run_times": {"this_property": ["Our DFT code, r²SCAN single point with density of states (9 atoms, 360 k-points, 1,800-point k-mesh for the density of states): 26 s on 16 vCPUs (AMD EPYC)."]}}